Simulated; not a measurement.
{"material": "amorphous Ti₀.₈Nb₀.₂O₂.₁ on SiGe₃", "family": "amorphous insulators on silicon, germanium and other cubic channels", "design": {"channel": "SiGe3", "host": "Ti", "guest": "Nb", "share": 0.2, "nitrogen": 0}, "what": "one cell of amorphous Ti₀.₈Nb₀.₂O₂.₁", "formula": "Nb6Ti24O63", "method": "Quenched from the melt with the learned potential PET-MAD, which also gave the vibrations, and relaxed with its cell in r²SCAN (our DFT code). The gap with vibrations is from one snapshot, so its difference from the gap at rest is noisy. A gap is at Γ. It passes over one filled level for every 20 anions, and up to as many empty ones that are spread over fewer than ten atoms. The optical permittivity is from r²SCAN in VASP.", "check_against_measurements": {"summary": "This method failed its check, against internal photoemission from one group on 12 channels and photoemission from seven groups on silicon. Between channels, a change in the insulator's conduction edge over the channel's valence edge was 0.68 eV off (root mean square), where 0.5 was allowed and predicting no change gives 0.70. A change of insulator was 0.69 eV off for electrons, against 0.64, and 0.87 for holes, against 0.92. Without silica, both were about twice as far off as predicting no change. Against internal photoemission, the conduction edges of insulators other than silica lay 0.5 eV too low on silicon, on average, and 0.5 eV too high on germanium. Barriers for holes were 0.7 eV too high on average, and Al₂O₃'s and HfO₂'s on silicon 0.9 to 2.3 eV too high. Nine of the alloy channels weren't compared, SiGe among them. The channel's gap, which the barrier for electrons subtracts, is unchecked, as are the density, the permittivity and the bonds.", "properties": {}}, "caveats": ["By our own rule, a cell is partly crystallised if its cations' strongest Bragg peak is over half a perfect crystal's. Glassy ones have 0.15 to 0.4 of it, and some lie between.", "The hybrid's gaps of these glasses can miss those of real films by about 2 eV either way. Silica's is 9.9 eV against a measured 8.9 (Afanas'ev and Stesmans, 2000)."], "quench_ps": 14.7, "partly_crystallised": false, "density_g_cm3": 3.535, "optical_permittivity_zz": 4.765, "gap_ev": {"r2scan": 3.379, "hse06": 4.542, "dielectric_dependent_pbe0": 4.925, "dielectric_dependent_pbe0_with_vibrations": 4.554}, "cations": {"Nb": {"anions_around": 5.667, "median_bond_angstrom": 1.965}, "Ti": {"anions_around": 5.375, "median_bond_angstrom": 1.917}}, "largest_force_left_ev_angstrom": 0.035, "structure_from_learned_potential": {"lattice_angstrom": [[10.813, 0.0, 0.0], [0.0, 10.813, 0.0], [0.0, 0.0, 10.813]], "sites_fractional": [["Ti", 0.4874, 0.5723, 0.7854], ["O", 0.8383, 0.5928, 0.0541], ["Ti", 0.3464, 0.8973, 0.1759], ["Ti", 0.2357, 0.076, 0.9625], ["O", 0.9485, 0.2704, 0.2272], ["Nb", 0.2075, 0.625, 0.7222], ["Ti", 0.1256, 0.2092, 0.2263], ["Ti", 0.9869, 0.9477, 0.1222], ["O", 0.1582, 0.5875, 0.5613], ["Nb", 0.827, 0.0389, 0.6765], ["O", 0.9633, 0.7726, 0.2066], ["O", 0.1022, 0.1978, 0.4074], ["Ti", 0.9388, 0.8028, 0.8303], ["O", 0.2407, 0.2798, 0.619], ["O", 0.9871, 0.8661, 0.9734], ["O", 0.0604, 0.8588, 0.4319], ["O", 0.4911, 0.4495, 0.2562], ["Ti", 0.649, 0.8328, 0.7884], ["O", 0.7217, 0.8879, 0.6379], ["O", 0.2516, 0.9489, 0.8456], ["Ti", 0.1185, 0.7838, 0.2967], ["O", 0.4904, 0.9676, 0.7216], ["Nb", 0.8978, 0.3863, 0.3685], ["O", 0.8995, 0.0865, 0.0504], ["O", 0.4468, 0.1418, 0.5319], ["O", 0.1588, 0.8902, 0.1668], ["O", 0.6789, 0.397, 0.9735], ["O", 0.1731, 0.4748, 0.802], ["Ti", 0.4928, 0.4809, 0.4173], ["Ti", 0.6654, 0.8907, 0.2845], ["O", 0.691, 0.0463, 0.3508], ["Nb", 0.5369, 0.3094, 0.9363], ["O", 0.9834, 0.0407, 0.2801], ["Ti", 0.2722, 0.1758, 0.4726], ["O", 0.6084, 0.1579, 0.8703], ["O", 0.5114, 0.2079, 0.3008], ["Ti", 0.5265, 0.1271, 0.6841], ["Ti", 0.7827, 0.5007, 0.6526], ["O", 0.3419, 0.689, 0.8349], ["Ti", 0.0502, 0.0301, 0.4473], ["O", 0.4477, 0.2693, 0.0732], ["O", 0.8593, 0.4953, 0.8021], ["O", 0.3714, 0.7517, 0.0961], ["O", 0.7688, 0.7757, 0.3727], ["O", 0.5514, 0.7228, 0.7028], ["O", 0.1705, 0.6254, 0.2964], ["O", 0.4604, 0.2712, 0.7537], ["O", 0.1179, 0.102, 0.0823], ["O", 0.7025, 0.1793, 0.0987], ["O", 0.6183, 0.5904, 0.4758], ["Ti", 0.6031, 0.1992, 0.4322], ["Nb", 0.2929, 0.3476, 0.7631], ["O", 0.7625, 0.257, 0.3534], ["O", 0.8518, 0.3951, 0.5374], ["Ti", 0.2078, 0.5155, 0.4154], ["O", 0.2522, 0.2231, 0.8808], ["O", 0.6324, 0.4938, 0.7429], ["O", 0.8533, 0.1676, 0.795], ["O", 0.6689, 0.731, 0.1648], ["O", 0.8146, 0.6546, 0.6051], ["O", 0.777, 0.7289, 0.8466], ["O", 0.0619, 0.43, 0.3915], ["Ti", 0.5332, 0.7527, 0.0529], ["O", 0.5257, 0.8558, 0.9169], ["O", 0.9169, 0.08, 0.5372], ["O", 0.3088, 0.7943, 0.6294], ["O", 0.546, 0.8334, 0.4444], ["O", 0.2072, 0.0355, 0.5251], ["O", 0.5751, 0.3532, 0.4928], ["O", 0.9575, 0.9255, 0.7211], ["O", 0.3538, 0.0257, 0.0622], ["O", 0.3255, 0.3832, 0.405], ["Ti", 0.3868, 0.3066, 0.2321], ["Ti", 0.749, 0.5484, 0.9202], ["O", 0.3746, 0.6195, 0.438], ["O", 0.8346, 0.5284, 0.2987], ["O", 0.2165, 0.334, 0.1757], ["Ti", 0.6885, 0.7346, 0.5159], ["O", 0.4227, 0.4413, 0.8932], ["Ti", 0.7714, 0.1149, 0.9353], ["Ti", 0.8247, 0.6707, 0.204], ["O", 0.7929, 0.9441, 0.1791], ["Nb", 0.8075, 0.1317, 0.222], ["O", 0.29, 0.1536, 0.2962], ["O", 0.5187, 0.903, 0.1924], ["O", 0.5793, 0.6233, 0.9486], ["O", 0.3015, 0.8467, 0.3434], ["Ti", 0.3885, 0.7825, 0.473], ["O", 0.7557, 0.9668, 0.8592], ["O", 0.3715, 0.5104, 0.6757], ["O", 0.0693, 0.7049, 0.785], ["Ti", 0.3723, 0.8559, 0.7824], ["O", 0.6762, 0.1337, 0.609]]}, "structure_after_r2scan": {"lattice_angstrom": [[10.721, -0.192, -0.104], [-0.192, 10.982, -0.349], [-0.104, -0.349, 10.844]], "sites_fractional": [["Ti", 0.4618, 0.5816, 0.7999], ["O", 0.8334, 0.6065, 0.0251], ["Ti", 0.3468, 0.9007, 0.1661], ["Ti", 0.2363, 0.0664, 0.959], ["O", 0.9548, 0.2603, 0.2236], ["Nb", 0.1726, 0.5882, 0.7354], ["Ti", 0.1319, 0.204, 0.2288], ["Ti", 0.9917, 0.9385, 0.1193], ["O", 0.1507, 0.5773, 0.565], ["Nb", 0.8372, 0.0392, 0.6833], ["O", 0.9653, 0.7706, 0.1959], ["O", 0.1154, 0.1937, 0.4076], ["Ti", 0.9244, 0.7952, 0.8193], ["O", 0.2446, 0.2612, 0.6245], ["O", 0.9789, 0.861, 0.9668], ["O", 0.066, 0.8603, 0.4221], ["O", 0.503, 0.4484, 0.2725], ["Ti", 0.6349, 0.8501, 0.8026], ["O", 0.7137, 0.8894, 0.6405], ["O", 0.2399, 0.9445, 0.8347], ["Ti", 0.1226, 0.7788, 0.2914], ["O", 0.4899, 0.9744, 0.7451], ["Nb", 0.9024, 0.3932, 0.352], ["O", 0.9, 0.075, 0.0535], ["O", 0.4628, 0.1459, 0.538], ["O", 0.1607, 0.888, 0.1651], ["O", 0.6695, 0.4127, 0.9644], ["O", 0.1438, 0.4409, 0.8086], ["Ti", 0.4984, 0.4751, 0.4329], ["Ti", 0.6716, 0.8906, 0.2927], ["O", 0.6933, 0.0507, 0.3566], ["Nb", 0.5319, 0.3127, 0.9377], ["O", 0.9853, 0.0383, 0.2795], ["Ti", 0.288, 0.1738, 0.4705], ["O", 0.6198, 0.1705, 0.8707], ["O", 0.5222, 0.2188, 0.3191], ["Ti", 0.5363, 0.1261, 0.6958], ["Ti", 0.7435, 0.5125, 0.6111], ["O", 0.3009, 0.6934, 0.8153], ["Ti", 0.0572, 0.0314, 0.443], ["O", 0.4576, 0.2699, 0.0812], ["O", 0.8208, 0.492, 0.7684], ["O", 0.368, 0.7618, 0.0756], ["O", 0.7849, 0.7936, 0.3825], ["O", 0.5088, 0.7437, 0.7349], ["O", 0.1675, 0.6226, 0.309], ["O", 0.4606, 0.2671, 0.7592], ["O", 0.1217, 0.0917, 0.0842], ["O", 0.7126, 0.183, 0.1045], ["O", 0.6229, 0.5971, 0.4972], ["Ti", 0.6179, 0.204, 0.4456], ["Nb", 0.2846, 0.3357, 0.7739], ["O", 0.778, 0.2548, 0.3607], ["O", 0.8582, 0.4313, 0.5146], ["Ti", 0.2127, 0.5136, 0.4191], ["O", 0.2575, 0.2127, 0.8887], ["O", 0.6015, 0.5245, 0.7352], ["O", 0.8753, 0.1666, 0.806], ["O", 0.6678, 0.7237, 0.1787], ["O", 0.8176, 0.6648, 0.6068], ["O", 0.7572, 0.7351, 0.8363], ["O", 0.0728, 0.4172, 0.381], ["Ti", 0.5393, 0.7598, 0.0632], ["O", 0.5703, 0.8739, 0.9573], ["O", 0.9315, 0.0739, 0.5462], ["O", 0.3097, 0.824, 0.597], ["O", 0.5548, 0.8269, 0.4401], ["O", 0.2221, 0.0335, 0.5095], ["O", 0.607, 0.3677, 0.5132], ["O", 0.9542, 0.9151, 0.718], ["O", 0.3592, 0.0219, 0.0547], ["O", 0.3352, 0.3799, 0.418], ["Ti", 0.394, 0.3025, 0.2369], ["Ti", 0.7294, 0.556, 0.889], ["O", 0.3797, 0.6114, 0.4449], ["O", 0.8474, 0.525, 0.2688], ["O", 0.2264, 0.3298, 0.1838], ["Ti", 0.7077, 0.7535, 0.5185], ["O", 0.4106, 0.4367, 0.901], ["Ti", 0.783, 0.124, 0.9425], ["Ti", 0.8275, 0.6634, 0.1811], ["O", 0.7891, 0.9404, 0.1801], ["Nb", 0.8124, 0.1248, 0.2245], ["O", 0.3005, 0.1519, 0.2895], ["O", 0.5184, 0.8995, 0.2046], ["O", 0.5592, 0.6279, 0.9509], ["O", 0.3072, 0.8341, 0.3283], ["Ti", 0.3942, 0.7781, 0.4558], ["O", 0.7583, 0.9795, 0.8536], ["O", 0.3434, 0.4941, 0.6922], ["O", 0.0374, 0.6783, 0.7857], ["Ti", 0.355, 0.8526, 0.7531], ["O", 0.6888, 0.1331, 0.6206]]}, "run_times": ["r²SCAN and HSE06 on the channel's crystal in our DFT code (8 atoms): 227 s on 16 vCPUs (AMD EPYC).", "melt, quench and vibrations of the glass with PET-MAD, 6 runs (93 atoms): 1,350 to 1,424 s each on 4 vCPUs (AMD EPYC).", "r²SCAN relaxation of the glass in our DFT code, 6 runs (93 atoms): 85 to 488 s each on 16 vCPUs (AMD EPYC, Intel Xeon).", "levels of the glass in our DFT code, once with HSE06 and twice with dielectric-dependent PBE0, 6 runs (93 atoms): 209 to 400 s each on 16 vCPUs (AMD EPYC, Intel Xeon).", "melt and quench of the insulator on the channel with PET-MAD, 10 runs (228 atoms): 442 to 1,619 s each on 16 vCPUs (AMD EPYC, Intel Xeon).", "r²SCAN relaxation of the stack in our DFT code, 10 runs (228 atoms): 303 to 795 s each on 16 vCPUs (Intel Xeon)."]}